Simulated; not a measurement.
{"formula": "SrAlSi5O2N7", "space_group": "P1", "property": "second-order optical susceptibility", "method": {"name": "r²SCAN perturbation theory to third order, for the electrons at low frequency with the ions held", "program": "The DFT code for the response for the crystal's structure, with our own scripts for the figures over directions", "known_error": "In our tests on 17 crystals with gaps over 1.5 eV in r²SCAN, a main entry was typically 15% from the one measured with infrared light and at worst 3 times it, in NaNO₂, and small entries were far rougher."}, "notes": ["The response has local fields but no excitons, and keeps r²SCAN's own gap, which is about 4.1 eV on its k-mesh, though a mesh can miss the band edges.", "d is half of χ⁽²⁾, in Voigt's notation with x along a and y in the plane of a and b. Symmetry, and Kleinman's at low frequency, gives the entries that aren't listed, and all change sign in the inverted crystal.", "A powder's d is Kurtz and Perry's root mean square over orientations, which ignores phase matching. The largest d is a size, without its sign.", "Miller's ratio is the powder's d over the cube of the mean linear susceptibility.", "The remaining notes are on the crystal's structure and ground state.", "The gap in r²SCAN is typically 20 to 30% too narrow, by our tests."], "structure": {"cell": {"a": 4.897, "b": 6.782, "c": 6.814, "alpha": 74.94, "beta": 69.41, "gamma": 68.91}, "sites": [["Sr", "1a", 0, 0, 0], ["Al", "1a", 0.5637, 0.4952, 0.1316], ["Si", "1a", 0.065, 0.2982, 0.3182], ["Si", "1a", 0.2277, 0.8231, 0.4648], ["Si", "1a", 0.2449, 0.4329, 0.8385], ["Si", "1a", 0.5581, 0.1079, 0.518], ["Si", "1a", 0.7322, 0.624, 0.6439], ["O", "1a", 0.3531, 0.7394, 0.2334], ["O", "1a", 0.8157, 0.4651, 0.4758], ["N", "1a", 0.0548, 0.651, 0.6694], ["N", "1a", 0.3768, 0.193, 0.754], ["N", "1a", 0.4328, 0.2638, 0.3018], ["N", "1a", 0.5072, 0.5268, 0.8728], ["N", "1a", 0.5132, 0.8595, 0.5328], ["N", "1a", 0.958, 0.0652, 0.4276], ["N", "1a", 0.9814, 0.4039, 0.0828]], "relaxed_in": "r²SCAN", "starting_structure": "a calculated one from the Materials Project"}, "values": {"powder_d_pm_per_V": 1.48, "largest_d_with_pump_and_harmonic_polarised_alike_pm_per_V": 2.71, "light_polarised_for_that_d": "at θ = 55° from z and φ = −40° from x", "d_pm_per_V": {"d22": -1.3, "d23": 1.2, "d16": 1.0, "d31": -0.91, "d12": -0.84, "d32": -0.77, "d13": -0.45, "d33": 0.12, "d14": -0.01, "d11": 0.0}, "refractive_indices_for_light_polarised": {"at θ = 54° from z and φ = 87° from x": 1.879, "at θ = 51° from z and φ = −39° from x": 1.908, "at θ = 60° from z and φ = −157° from x": 1.921}, "miller_ratio_pm_per_V": 0.082}, "ground_state": {"method": "r²SCAN", "program": "dft", "energy_above_hull_meV_per_atom": 21, "magnetic_order": "none"}, "notes_on_the_results": {"notes": ["The structure was relaxed with older ones."]}, "run_times": {"this_property": ["r²SCAN DFPT Raman tensors and χ⁽²⁾ with their ground state (16 atoms, 36 k-points, further k-points of its own for the field's response): 2.7 min on 16 vCPUs (Intel Xeon)."]}}